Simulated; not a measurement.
{"material": "P6₃/mmc VP(10-10) on Fm-3m Ca(100)", "family": "joints between two conductors", "design": {"substrate": "Ca", "film": "VP", "fit": 1}, "method": "One abrupt interface between two stoichiometric slabs in vacuum, at 0 K, with the film strained to the substrate. Indices are on the axes of each space group's standard setting. Each crystal was relaxed beforehand in r²SCAN+rVV10 in VASP. The learned potential PET-MAD ranked its faces and endings, and with D3 chose the arrangement, and but for magnetic metals and some other magnets set the film's thinning and inner displacements and each slab's far face, which DFT holds as they are. r²SCAN+rVV10 in our DFT code (PAW, 480 eV, dipole correction) relaxed up to 6 Å on each side of the interface, and the same atoms of each slab alone, for up to three pairs of endings. The values are those of the pair with the highest work of separation less the cost of its two cuts, which is the potential's less what the bare slabs gain in DFT.", "check_against_measurements": {"summary": "The works were compared with published values for 30 pairs. The 6 pairs of solid elements, whose values rest on estimated surface energies, were 0.27 J/m² off (root mean square), but the 24 of a metal on a carbide, nitride or boride, mostly measured as liquid drops and then raised by 28% (the median by which the solid metals' calculated surface energies exceed their liquids' measured surface tensions), were 1.3 J/m² too high on average, and their differences hardly beat predicting none (1.15 against 1.26 J/m²). The work functions of 41 faces, nearly all of elements, were 0.31 eV off, and 0.11 eV too low on average. Works between other compounds, and the distance, are unchecked. About a fifth of the library was added after this comparison: most of its magnets, ordered alloys and semimetals, every crystal of over 24 atoms, and those with Pr, Nd or a noble gas.", "properties": {"work of separation": {"bar": "missed, with an error in a change of 1.18 J/m², against a bar of 0.45 and 1.44 for predicting no change", "least_change_taken_as_resolved": "1.45 J/m²"}, "contact potential": {"bar": "missed, with an error in a change of 0.41 eV, against a bar of 0.30 and 0.82 for predicting no change", "least_change_taken_as_resolved": "0.45 eV"}}}, "warnings": ["Nothing tests how far the two crystals would react in time, or whether this interface could be grown. Other faces, endings or oxygen contents can give very different values."], "substrate": {"formula": "Ca", "space_group": "Fm-3m", "lattice_lengths_A": [5.555, 5.555, 5.555], "face": "(100)", "cells_in_the_ending": 1, "outer_planes_before_relaxing": "Ca, Ca at 2.8 Å", "bare_work_function_eV": 2.85}, "film": {"formula": "VP", "space_group": "P6_3/mmc", "lattice_lengths_A": [3.137, 3.137, 6.195], "face": "(10-10)", "cells_in_the_ending": 1, "outer_planes_before_relaxing": "P, V₂ at 0.9 Å, P at 1.8 Å, P at 2.7 Å", "on_the_relaxed_bare_face": "each element's outermost atom lies at a depth of 0.0 Å for P and 1.0 Å for V", "note": "The lattice lengths are the unstrained crystal's, and the bare levels the strained film's.", "bare_work_function_eV": 4.91}, "fit": "4 cells of VP(10-10) on 5 of Ca(100), with [2-423] along [01-3], in 77.1 Å² and 105 atoms; the film is strained by +0.2% and −1.0% in the plane and +0.3% along its normal", "values": {"work_of_separation_J_per_m2": 1.72, "shortest_distance_across_A": 2.75, "contact_potential_eV": 2.06}, "standard_errors": {}, "definitions": {"work_of_separation_J_per_m2": "The energy to part the interface into two relaxed slabs, with the film still strained.", "shortest_distance_across_A": "The shortest distance between an atom of the substrate and one of the film.", "contact_potential_eV": "The film's work function less the substrate's, on the bare faces that join."}, "search": ["the learned potential PET-MAD, with D3's dispersion, relaxed 32 placings, and has a work of separation of 2.01 J/m² for this one", "VP ends, before relaxing and in one cell of its face, in P, V₂ at 0.9 Å, P at 1.8 Å, P at 2.7 Å"], "other_endings": [], "bonding": "shortest distance across 2.75 Å (P–Ca, the film's atom first); contacts within 1.17 times their covalent radii and 0.7 Å of both atoms' shortest: P–Ca 13.0 per nm² at 2.75–3.13 Å, V–Ca 13.0 per nm² at 3.14–3.58 Å", "structure": {"cell_A": [[3.928, 7.856, 0.0], [-7.856, 3.928, 0.0], [0.0, 0.0, 40.32]], "symbols": "Ca Ca Ca Ca Ca Ca Ca Ca Ca Ca Ca Ca Ca Ca Ca Ca Ca Ca Ca Ca Ca Ca Ca Ca Ca P V V P P V V P P V V P P V V P P V V P P V V P P V V P P V V P P V V P P V V P P V V P P V V P P V V P P V V P P V V P P V V P P V V P P V V P P V V P P V V P", "substrate_atoms": 25, "positions_from_the_learned_potential_A": [[-3.93, 3.92, 7.28], [-1.97, 5.89, 9.96], [-3.93, 3.93, 12.72], [-1.96, 5.89, 15.62], [-4.18, 3.8, 18.93], [-3.93, 7.85, 7.28], [-1.97, 9.82, 9.96], [-3.93, 7.86, 12.72], [-1.89, 9.8, 15.46], [-3.99, 8.08, 18.22], [-3.93, 11.78, 7.28], [-5.89, 5.89, 9.96], [0.0, 0.0, 12.72], [-5.82, 5.89, 15.42], [-7.85, 3.93, 17.94], [-0.0, 3.92, 7.28], [1.96, 5.89, 9.96], [-0.0, 3.93, 12.72], [1.89, 5.89, 15.42], [0.07, 3.7, 18.23], [-0.0, 7.85, 7.28], [-1.97, 1.96, 9.96], [-0.0, 7.86, 12.72], [-2.03, 1.98, 15.47], [0.25, 7.99, 18.93], [-5.41, 6.38, 33.04], [0.59, 3.47, 31.97], [-4.52, 8.31, 31.97], [-2.46, 7.36, 31.28], [1.96, 3.92, 30.2], [0.95, 1.95, 29.36], [-3.91, 6.88, 29.37], [-1.97, 5.89, 28.45], [-5.41, 6.38, 27.57], [0.49, 3.43, 26.66], [-4.42, 8.34, 26.66], [-2.46, 7.36, 25.74], [1.96, 3.92, 24.86], [0.98, 1.97, 23.96], [-3.95, 6.87, 23.96], [-1.97, 5.89, 23.15], [-5.44, 6.41, 22.05], [0.35, 3.41, 21.38], [-4.28, 8.36, 21.38], [-2.34, 7.33, 20.25], [-4.42, 3.43, 33.04], [-6.29, 4.45, 31.97], [-3.54, 5.36, 31.97], [-1.48, 4.42, 31.28], [-4.92, 4.91, 30.2], [-1.99, 10.79, 29.36], [-2.93, 3.93, 29.37], [-0.99, 2.94, 28.45], [-4.43, 3.43, 27.57], [-6.39, 4.42, 26.66], [-3.44, 5.4, 26.66], [-1.48, 4.41, 25.74], [-4.93, 4.91, 24.86], [-5.88, 2.96, 23.95], [-2.99, 3.92, 23.96], [-1.02, 2.94, 23.12], [-4.44, 3.48, 22.03], [-6.5, 4.43, 21.32], [-3.38, 5.5, 21.43], [-1.59, 4.45, 20.26], [0.49, 8.34, 33.04], [-1.38, 9.36, 31.97], [-2.56, 2.42, 31.97], [-0.49, 1.47, 31.28], [-0.01, 9.82, 30.2], [-1.01, 7.84, 29.36], [-1.95, 0.99, 29.37], [3.92, 7.85, 28.45], [0.48, 8.34, 27.57], [-1.48, 9.33, 26.66], [-2.46, 2.45, 26.66], [-0.5, 1.47, 25.74], [-0.01, 9.82, 24.86], [-0.95, 7.85, 23.96], [1.94, 8.82, 23.95], [3.92, 7.85, 23.07], [0.51, 8.3, 22.03], [-1.52, 9.31, 21.38], [-2.41, 2.46, 21.38], [-0.56, 1.51, 20.18], [1.47, 5.4, 33.04], [-0.39, 6.41, 31.97], [2.35, 7.33, 31.97], [-3.44, 10.31, 31.28], [0.98, 6.87, 30.2], [-0.03, 4.9, 29.36], [-4.89, 9.82, 29.37], [-2.95, 8.83, 28.45], [1.47, 5.4, 27.57], [-0.5, 6.38, 26.66], [2.45, 7.36, 26.66], [-3.44, 10.31, 25.74], [0.99, 6.86, 24.86], [0.02, 4.91, 23.96], [2.94, 5.88, 23.96], [-2.92, 8.83, 23.12], [1.51, 5.36, 22.04], [-0.55, 6.28, 21.43], [2.56, 7.35, 21.32], [-3.38, 10.26, 20.18]], "relaxed_positions_A": [[-3.93, 3.92, 7.28], [-1.97, 5.89, 9.96], [-3.93, 3.93, 12.72], [-1.96, 5.89, 15.59], [-4.2, 3.8, 18.93], [-3.93, 7.85, 7.28], [-1.97, 9.82, 9.96], [-3.93, 7.86, 12.72], [-1.89, 9.79, 15.43], [-3.98, 8.15, 18.22], [-3.93, 11.78, 7.28], [-5.89, 5.89, 9.96], [0.0, 0.0, 12.72], [-5.81, 5.88, 15.41], [-7.85, 3.93, 17.94], [-0.0, 3.92, 7.28], [1.96, 5.89, 9.96], [0.0, 3.93, 12.72], [1.89, 5.9, 15.41], [0.05, 3.63, 18.22], [-0.0, 7.85, 7.28], [-1.97, 1.96, 9.96], [0.0, 7.86, 12.72], [-2.04, 1.99, 15.44], [0.28, 7.99, 18.93], [-5.4, 6.38, 33.09], [0.59, 3.47, 32.01], [-4.52, 8.31, 32.01], [-2.45, 7.36, 31.33], [1.96, 3.93, 30.25], [0.96, 1.95, 29.41], [-3.91, 6.88, 29.41], [-1.96, 5.89, 28.5], [-5.4, 6.38, 27.62], [0.49, 3.44, 26.7], [-4.42, 8.35, 26.7], [-2.46, 7.36, 25.79], [1.96, 3.93, 24.89], [0.98, 1.97, 23.97], [-3.94, 6.88, 23.99], [-1.96, 5.89, 23.15], [-5.44, 6.43, 22.1], [0.36, 3.41, 21.38], [-4.29, 8.37, 21.37], [-2.36, 7.33, 20.29], [-4.42, 3.44, 33.09], [-6.28, 4.45, 32.01], [-3.54, 5.36, 32.01], [-1.47, 4.42, 31.33], [-4.91, 4.91, 30.25], [-1.99, 10.79, 29.41], [-2.92, 3.93, 29.41], [-0.98, 2.94, 28.5], [-4.42, 3.43, 27.62], [-6.38, 4.42, 26.7], [-3.44, 5.4, 26.7], [-1.47, 4.42, 25.79], [-4.92, 4.92, 24.89], [-5.88, 2.96, 23.97], [-2.98, 3.93, 23.99], [-1.02, 2.94, 23.12], [-4.45, 3.49, 22.04], [-6.48, 4.49, 21.32], [-3.41, 5.52, 21.43], [-1.57, 4.45, 20.29], [0.49, 8.35, 33.09], [-1.37, 9.36, 32.01], [-2.56, 2.42, 32.01], [-0.49, 1.47, 31.33], [-0.0, 9.82, 30.25], [-1.01, 7.85, 29.41], [-1.94, 0.99, 29.41], [3.93, 7.85, 28.5], [0.49, 8.34, 27.62], [-1.47, 9.33, 26.7], [-2.46, 2.45, 26.7], [-0.49, 1.47, 25.79], [-0.0, 9.82, 24.89], [-0.95, 7.85, 23.99], [1.95, 8.82, 23.97], [3.93, 7.85, 23.07], [0.52, 8.29, 22.04], [-1.48, 9.32, 21.37], [-2.45, 2.46, 21.37], [-0.56, 1.5, 20.21], [1.47, 5.4, 33.09], [-0.39, 6.41, 32.01], [2.35, 7.33, 32.01], [-3.44, 10.31, 31.33], [0.98, 6.87, 30.25], [-0.02, 4.9, 29.41], [-4.89, 9.83, 29.41], [-2.95, 8.84, 28.5], [1.47, 5.4, 27.62], [-0.49, 6.38, 26.7], [2.45, 7.36, 26.7], [-3.44, 10.31, 25.79], [0.99, 6.86, 24.89], [0.01, 4.9, 23.99], [2.95, 5.88, 23.97], [-2.91, 8.84, 23.11], [1.51, 5.35, 22.09], [-0.52, 6.26, 21.43], [2.55, 7.29, 21.32], [-3.37, 10.28, 20.21]], "largest_force_eV_per_A": 0.025}, "run_times": ["structure search with the learned potential PET-MAD and D3 (105 atoms): 153 s on 16 vCPUs (AMD EPYC).", "r²SCAN+rVV10 relaxation of a slab in our DFT code, 2 runs (80 to 105 atoms): 53 to 134 s each on 16 vCPUs (Intel Xeon).", "r²SCAN+rVV10 single point of a slab in our DFT code, 2 runs (80 to 105 atoms): 73 to 167 s each on 16 vCPUs (Intel Xeon).", "r²SCAN+rVV10 relaxation of a slab in our DFT code (25 atoms): 111 s on 16 vCPUs (Intel Xeon).", "r²SCAN+rVV10 single point of a slab in our DFT code (25 atoms): 96 s on 16 vCPUs (Intel Xeon)."]}